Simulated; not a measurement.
{"formula": "KIO4", "space_group": "I4_1/a", "property": "the electronic and static permittivities, Born charges and optical vibrations at Γ", "method": {"name": "the dielectric response, starting from the crystal as relaxed in HSEsol", "program": "our DFT code", "run_in": "HSEsol", "as_run": ["Our DFT code calculated the response to a field and the vibrations at Γ by perturbation theory in HSEsol, for the relaxed crystal. The force constants come from a coarser k-mesh than usual, and are corrected by the change that r²SCAN shows between the two."], "by_quantity": ["birefringence: HSEsol, of the electrons alone, at long wavelengths; in size", "refractive index: HSEsol, of the electrons alone, at long wavelengths"], "in_general": "Perturbation theory gives the electronic permittivity and, except in most magnets, the Born charges. Where it can't take the ground state's functional, another stands in. Harmonic vibrations give the ions' part. Against measurements, r²SCAN's electronic permittivity was typically 5% off (HSE06's 2%), at worst 31% high or 66% low, and the top frequency 3%. Across 120 crystals, r²SCAN's static permittivity was typically 4% off below 20, and 21% above. Our DFT code gives the electrons' response and force constants. A repeat uses VASP. Our own scripts take slopes where runs give only forces or Berry phases, impose symmetry and sum rules, find the modes, and apply Gonze and Lee's formulas."}, "notes": ["Our DFT code calculated the response to a field and the vibrations at Γ by perturbation theory in HSEsol, for the relaxed crystal. The force constants come from a coarser k-mesh than usual, and are corrected by the change that r²SCAN shows between the two."], "values": {"electronic_permittivity": 2.57, "static_permittivity": 5.8, "refractive_index": 1.603, "birefringence": 0.026, "lowest_optical_vibration_at_Γ_in_cm⁻¹": 68, "highest_vibration_at_Γ_without_the_longitudinal_shift_in_cm⁻¹": 893, "highest_vibration_at_Γ_with_the_longitudinal_shift_in_cm⁻¹": 919}, "structure": {"origin_choice": 2, "cell": {"a": 5.721, "c": 12.297}, "sites": [["K", "4a", 0, 0.25, 0.125], ["I", "4b", 0, 0.25, 0.625], ["O", "16f", 0.1355, 0.0342, 0.705]], "relaxed_in": "HSEsol", "starting_structure": "a calculated one from the Materials Project"}, "notes_on_the_results": {"notes": ["Electronic permittivity ε∞, with the ions held: 2.54 in the plane of a and b and 2.63 along c, with a mean of 2.57. Well below the gap and above the vibrations, the mean gives a refractive index of 1.603, and the birefringence is 0.026, with the higher index for a field along c.", "Born charges in e, as means over directions: K +1.31, I +3.48 (principal values +3.29, +3.29 and +3.87), O −1.20 (principal values −1.65, −1.01 and −0.94).", "Static permittivity, with the ions free and the cell held: 6.02 in the plane of a and b and 5.46 along c, with a mean of 5.84. Of the 3.27 that the ions add to the mean, 1.10 comes from the vibration at 103 cm⁻¹ (kinetic energy 81% O and 19% K), 0.68 from that at 133 cm⁻¹ (64% K and 26% O) and 0.42 from that at 127 cm⁻¹ (83% K and 12% I). The polar vibrations' mean frequency, weighted by what each adds and taken over inverse squares, is 135 cm⁻¹.", "Optical vibrations at Γ, without the longitudinal shift, run from 68 to 893 cm⁻¹, and number 33. The lowest one's kinetic energy is 66% I, 22% O and 12% K, and the highest one's 84% O and 16% I. With the field that a long polar wave brings, the highest frequency in any direction is 919 cm⁻¹."]}, "run_times": {"this_calculation": ["Our DFT code, HSEsol DFPT Γ-point phonons with their ground state (12 atoms, 16 k-points): 3.5 min on 16 vCPUs (AMD EPYC).", "Our DFT code, r²SCAN DFPT Γ-point phonons with their ground state (12 atoms, 16 k-points): 2.5 min on 4 vCPUs (Intel Xeon).", "Our DFT code, r²SCAN DFPT Γ-point phonons with their ground state (12 atoms, 4×4×4 k-mesh): 72 s on 16 vCPUs (AMD EPYC).", "Our DFT code, HSEsol single point (12 atoms, 16 k-points): 13 s on 16 vCPUs (AMD EPYC).", "Our DFT code, HSEsol DFPT permittivity and Born charges with their ground state (12 atoms, 16 k-points): 1.9 min on 16 vCPUs (Intel Xeon).", "Together these used 2.0 vCPU-hours."]}}